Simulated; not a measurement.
{"formula": "LiBaF3", "space_group": "Pm-3m", "property": "Raman spectrum", "method": {"name": "harmonic modes at Γ, from force constants and Born charges by perturbation theory in r²SCAN", "program": "The DFT code, with our own scripts for the modes and their symmetries", "known_error": "In our tests on 40 insulators, half of 110 measured Raman lines were met within 1.4%, and nine in ten within 7%."}, "notes": ["The remaining notes are on the crystal's structure and ground state.", "The gap of a halide in r²SCAN is typically 25 to 35% too narrow, by our tests."], "values": {"lines_allowed_by_symmetry": 0, "strongest_line_cm-1": null, "strongest_line_percent_of_area": null, "strongest_line_efficiency_1e-9_per_cm_per_sr": 0, "total_efficiency_1e-9_per_cm_per_sr": 0, "lines": [], "optical_modes_by_where_symmetry_allows_them": {"infrared": "3T1u", "neither Raman nor infrared": "T2u"}, "mean_electronic_permittivity": 2.5}, "structure": {"cell": {"a": 3.982}, "sites": [["Li", "1a", 0, 0, 0], ["Ba", "1b", 0.5, 0.5, 0.5], ["F", "3d", 0.5, 0, 0]], "relaxed_in": "r²SCAN", "starting_structure": "a calculated one from the Materials Project"}, "ground_state": {"method": "r²SCAN", "program": "dft", "energy_above_hull_meV_per_atom": 0, "magnetic_order": "none"}, "notes_on_the_results": {"notes": ["There is no first-order Raman line. Weaker scattering by pairs of phonons isn't calculated.", "A separate calculation of its harmonic spectrum, by frozen waves, found no imaginary mode at its own wavevectors."]}, "run_times": {"this_property": ["r²SCAN DFPT Γ-point phonons, permittivity and Born charges with their ground state (5 atoms, 128 k-points, further k-points of its own for the field's response): 8 s on 4 vCPUs (AMD EPYC)."]}}